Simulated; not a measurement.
{"formula": "NbMn6Ge6", "space_group": "P6/mmm", "property": "magnetocrystalline anisotropy and orbital moments", "method": {"name": "r²SCAN with spin–orbit coupling, in the projected form, by second variation, summed by tetrahedra, without the spins' canting", "program": "dft", "known_error": "On 20 ferromagnetic metals in our tests, given their measured structures and orders, it had the measured easy direction for 16 and the anisotropy constant within a factor of two for 10, but another order can reverse its sign. r²SCAN has no unique form for spins that can tilt. On 60 random magnets with small cells, in the DFT code but with smearing, older PAW data and coarser k-meshes, the spin–orbit part in its multicollinear form, which we trust less, differed from the projected form's by a median of 21%, and had the other sign for 6."}, "notes": ["These values belong to the calculated collinear order, which may well not be the real one, and another order would have others.", "The anisotropy is for 0 K, and includes the dipolar energy. We haven't tested the orbital moments against measurements.", "An element's sites are numbered as they come in the structure.", "The remaining notes are on the crystal's structure and ground state.", "r²SCAN can give a metal moments that are too large, or that the real one lacks, and can choose the wrong order."], "caution": "The crystal's structure or ground state is in some doubt; see the notes after the results.", "values": {"anisotropy_constant_MJ_per_m3": -0.27, "anisotropy_energy_meV_per_magnetic_atom": -0.051, "easy_plane_at_right_angles_to": "c", "direction_is_clear_of_the_k_point_error": true, "orbital_moments_μB": {"spins along c": {"Mn": 0.024, "Ge3": -0.001}, "spins along a": {"Mn": 0.022, "Ge3": -0.003}}}, "structure": {"cell": {"a": 5.057, "c": 8.164}, "sites": [["Nb", "1a", 0, 0, 0], ["Mn", "6i", 0.5, 0, 0.25], ["Ge", "2c", "1/3", "2/3", 0], ["Ge", "2d", "1/3", "2/3", 0.5], ["Ge", "2e", 0, 0, 0.3261]], "relaxed_in": "r²SCAN", "starting_structure": "a calculated one, made by putting other elements into a structure from the Materials Project or the Crystallography Open Database and relaxing it with the learned potential PET-OMat"}, "ground_state": {"method": "r²SCAN", "program": "dft", "energy_above_hull_meV_per_atom": 30, "magnetic_order": "antiferromagnetic", "kind_of_order_is_decided_in_this_method": false}, "notes_on_the_results": {"notes": ["In the calculated order, spins are parallel out to 2.53 Å, and opposed in half of the Mn–Mn pairs at 4.08 Å and in none at 4.38 Å. The real crystal's pattern can be another.", "Spin–orbit coupling is added to the collinear state by second variation. In r²SCAN the spin moments within atomic spheres are Mn ±2.43, Ge2 ±0.13, Ge3 ±0.13 μB.", "The spins lie in the plane at right angles to c. Along c they cost 0.051 meV per magnetic atom more, so K = −0.271 MJ/m³, to within about 0.007 from the k-points and how they are summed.", "In meV per magnetic atom, the energy along a less that along c is made of +0.053 from spin–orbit coupling in second variation with smearing, +0.003 from removing the smearing and −0.107 from the dipolar fields between the atoms (without a sample's shape). Half the change in each element's spin–orbit energy is Nb −0.010, Mn +0.122, Ge −0.061. That splits what two elements cause together equally between them, and would add up to the first part if second order were exact.", "Orbital moments are means over a site's atoms, projected on orthogonalised (Löwdin) atomic orbitals, in second variation, and positive where parallel to the atom's spin.", "The dipolar part is summed over the spin density of the run without spin–orbit coupling. It leaves out each atom's field on itself, taking an atom to be all the points that lie nearest to it. With touching spheres as the atoms, it would be −0.106 meV per magnetic atom, in place of −0.107.", "In its projected form, r²SCAN sees the spin density only along the direction that is being tested, so a tilt of the spins away from that direction has no exchange field. Symmetry lets the spins cant when they lie along some of these directions. The projected form leaves out the energy of that canting, which can exceed the whole anisotropy, and reverse its sign.", "The finest k-mesh has 1,536 points. The directions' energies are summed on it by tetrahedra, which have no smearing but converge more slowly with the k-mesh. The density, the spin and orbital moments and the elements' shares have a Gaussian smearing of 0.1 eV. The PAW data and the cutoff, of 528 eV, are the defaults of the DFT code.", "The remaining notes are on the crystal's structure and ground state.", "The magnetic order is undecided, since the lowest states are too close to rank with confidence."]}, "run_times": {"this_property": ["r²SCAN single point (26 atoms, 192 k-points, spin-polarised): 39 s on 8 vCPUs (Intel Xeon).", "NumPy and SciPy, dipolar sum over the spin density: 17 s on 8 vCPUs (Intel Xeon).", "r²SCAN single point with force-theorem magnetic anisotropy, continued from the converged state (26 atoms, 192 k-points, 1,536-point k-mesh for the non-self-consistent bands, spin-polarised): 8.2 min on 8 vCPUs (Intel Xeon).", "Together these used 73 vCPU-minutes."]}}